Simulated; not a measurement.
{"formula": "Sb2Te2S", "space_group": "R-3m", "property": "point defect", "of": {"defect": "S vacancy"}, "method": {"name": "HSE06 supercell at one k-point, with the atoms held where r²SCAN+rVV10 left them after a search in PBEsol, and corrected for its size", "program": "VASP 6.6.1, with our DFT code for the band gap and the permittivities, and pydefect 0.10.1 for the correction", "known_error": "Seven anion vacancies' levels were 0.5 eV from measured ones on average."}, "notes": ["The remaining notes are on the crystal's structure and ground state.", "Without spin–orbit coupling, a narrow gap in r²SCAN+rVV10 of a compound of Sb, Te, Hg or Tl can be too wide as well as too narrow.", "With spin–orbit coupling a gap in r²SCAN+rVV10 is usually too narrow, so it needn't be nearer the real one than the gap without."], "caution": "Some of these results are doubtful; see the notes after them.", "values": {"host_band_gap_eV": 0.46, "stable_charges": null, "transition_levels": [{"charges": "+2/+1", "above_valence_band_eV": null, "below_conduction_band_eV": null}, {"charges": "+1/0", "above_valence_band_eV": null, "below_conduction_band_eV": null}]}, "structure": {"cell": {"a": 4.156, "c": 30.055}, "sites": [["Sb", "6c", 0, 0, 0.3887], ["Te", "6c", 0, 0, 0.2199], ["S", "3a", 0, 0, 0]], "relaxed_in": "r²SCAN+rVV10", "starting_structure": "a calculated one from the Alexandria database"}, "ground_state": {"method": "r²SCAN+rVV10", "program": "our DFT code", "energy_above_hull_meV_per_atom": 2, "magnetic_order": "none"}, "notes_on_the_results": {"notes": ["Charges from +2 to 0 were calculated, in a supercell of 50 atoms whose images lie 11.0 Å apart. There, at one mean-value k-point, away from Γ, VASP relaxed six defect structures with PBEsol, and then, with r²SCAN+rVV10, the best at each charge that the defect held. A relaxation stops, often at its first step in the second functional, once it is predicted to gain under 4 meV more in the first or 8 meV in the second, and that gain is counted. One that runs out of steps may have up to 50 meV left. The size correction (after Kumagai and Oba) uses a static permittivity of 17 to 156 by axis, from our DFT code's perturbation theory with r²SCAN. That functional gives this crystal a direct gap of only 0.30 eV, so the permittivity is a rough one, from a coarse k-mesh that avoids the points of high symmetry.", "VASP then ran HSE06 on three of the defect's structures and on the perfect cell, with the atoms held. Those are the states that were stable in r²SCAN or might become so, and the hybrid hasn't tested any other charge. The valence-band top is the perfect cell's highest level, moved by r²SCAN's step from its k-point to the true top, and the gap of 0.5 eV is HSE06's by our DFT code. Spin–orbit coupling is left out, and may narrow that gap by up to a few tenths of an eV.", "The study in r²SCAN has these doubts. A separate search, for the crystal's doping limits, found this defect lower, with a formation energy at the valence-band top of 2.05 eV at a charge of −3. So which charges are stable isn't settled, nor is any level or energy that this undercuts. The hybrid ran only on its structures, so a level beside a charge of +2, +1, 0 and −3 isn't settled here either.", "As the Fermi level rises through the gap, the defect's charge seems to go from +2 to +1, then 0. (+2/+1) is shallow: no deeper state of its electron was found, and a hydrogen-like model with a calculated band mass of 0.14 free-electron masses binds it by under 0.01 eV. (+1/0) is shallow: no deeper state of its electron was found, and a hydrogen-like model with a calculated band mass of 0.14 free-electron masses binds it by under 0.01 eV. No negative state was found to be stable in the gap.", "Counting from the valence-band top, the study from r²SCAN+rVV10's energies, in the same gap, has (+2/+1) shallow, under 0.01 eV from the conduction-band bottom by a hydrogen-like model; (+1/0) shallow, under 0.01 eV from the conduction-band bottom by a hydrogen-like model. Not all of that study's levels are settled.", "At a charge of +2, its 6 nearest Sb (at first 2.92 Å away) move about 0.05 Å inwards.", "No run was made at a negative charge, since the search stops where PBEsol shows no level of the defect's own for more electrons, so such a state isn't ruled out."]}, "run_times": {"this_property": ["Our DFT code, r²SCAN single point, 2 runs (5 atoms): 6 s (100 k-points) and 8 s (338 k-points) on 4 vCPUs (AMD EPYC).", "Our DFT code, r²SCAN single point with band energies, 4 runs (5 atoms): from 4 s (121 k-points, bands at 4 k-points) to 7 s (169 k-points, bands at 88 k-points) on 4 vCPUs (AMD EPYC), summing to 23 s.", "Our DFT code, HSE06 single point with band energies (5 atoms, 100 k-points, bands at 4 k-points): 38 s on 16 vCPUs (AMD EPYC).", "Our DFT code, r²SCAN DFPT permittivity and Born charges with their ground state (5 atoms, 64 k-points): 3.6 min on 4 vCPUs (AMD EPYC).", "Our DFT code, r²SCAN DFPT Γ-point phonons with their ground state (5 atoms, 64 k-points): 7.0 min on 4 vCPUs (AMD EPYC).", "pydefect, finite-size charge corrections, 6 runs: 2 to 4 s each on 4 vCPUs (AMD EPYC), summing to 18 s.", "Its runs, timed or not, include those on the perfect crystal, and the semilocal search for the defect's structures."]}}